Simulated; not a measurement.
{"formula": "YMg2Ni9", "space_group": "R-3m", "property": "plasma frequency and Fermi velocity", "method": {"name": "r²SCAN", "program": "The DFT code and BoltzTraP2 26.3.1", "known_error": "In our tests on 28 metals, its plasma frequencies missed the measured ones by 13% in the median and were mostly too high, most of all in the magnets Fe and FeSn, at 1.7 and 2.6 times the measured."}, "notes": ["BoltzTraP2 interpolated the bands from 396 irreducible k-points. The sums over the Fermi surface are at 300 K, without spin–orbit coupling. The plasma frequency is Drude's, unscreened. All electrons are taken to have one mean free path λ, which isn't calculated. Correlations that make electrons heavier are left out.", "These are the figures of the magnetic order that is given, and can change much with that order."], "caution": "The crystal's structure or ground state is in some doubt; see the notes after the results.", "values": {"plasma_frequency_eV": 3.49, "rms_fermi_velocity_1e5_m_per_s": 3.02, "resistivity_times_mean_free_path_1e-16_ohm_m2": 13.9, "lowest_plasma_frequency_eV": 3.14, "highest_plasma_frequency_eV": 3.65, "resistivity_times_mean_free_path_along_best_axis_1e-16_ohm_m2": 13.0, "resistivity_times_mean_free_path_along_worst_axis_1e-16_ohm_m2": 16.2, "spin_polarisation_of_current_percent": 21}, "structure": {"cell": {"a": 4.809, "c": 23.393}, "sites": [["Y", "3a", 0, 0, 0], ["Mg", "6c", 0, 0, 0.144], ["Ni", "3b", 0, 0, 0.5], ["Ni", "6c", 0, 0, 0.3337], ["Ni", "18h", 0.1654, 0.8346, 0.2492]], "relaxed_in": "r²SCAN", "starting_structure": "a calculated one from the Materials Cloud three-dimensional crystals database, as copied in the data set Massive Atomic Diversity"}, "ground_state": {"method": "r²SCAN", "program": "dft", "energy_above_hull_meV_per_atom": 0, "magnetic_order": "ferromagnetic"}, "notes_on_the_results": {"notes": ["The plasma frequency is 3.65 eV in the ab plane and 3.14 along c, with a root mean square of 3.49.", "The resistivity times λ is 13.0 × 10⁻¹⁶ Ω m² in the ab plane and 16.2 along c, with a harmonic mean of 13.9.", "The mean plasma frequency is 2.71 eV for the majority spin and 2.19 eV for the minority spin, which add in squares. In these sums the two spins have 0.16 and 0.50 states per eV and atom, with root-mean-square velocities of 4.77 and 2.18 × 10⁵ m/s. With one relaxation time, the current's spin polarisation is 21%, in favour of the majority spin.", "The remaining notes are on the crystal's structure and ground state.", "DFT often gives a metal weak moments that the real one lacks, so this one's may not be real."]}, "run_times": {"this_property": ["r²SCAN single point with band energies, 5 runs (12 atoms, 784 k-points, spin-polarised): from 17 s (bands at 58 k-points) to 48 s (bands at 144 k-points) on 16 vCPUs (AMD EPYC), summing to 2.9 min.", "BoltzTraP2, band interpolation and Boltzmann transport, 3 runs (12 atoms): from 7 s (22 bands, 144 irreducible k-points) to 10 s (22 bands, 396 irreducible k-points) on 4 vCPUs (AMD EPYC), summing to 25 s.", "Together these used 47 vCPU-minutes."]}}